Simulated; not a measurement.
{"formula": "Co2Zn", "space_group": "I4/mmm", "property": "relaxed structure and formation energy", "method": {"name": "r²SCAN", "program": "dft", "known_error": "On magnetic metals in our tests, it missed measured formation enthalpies by 0.08 eV per atom and volumes by 2% on average. Its competing phases and elements may have used any of our builds. Put on one zero, their energies agreed within 0.13 meV per atom in nine of ten, but about one magnetic run in fifty ended in another state."}, "notes": ["A learned potential took the relaxation's first steps, and DFT finished it. No distortion of lower symmetry was looked for, except any that an order of spins or orbitals brings, so the crystal may be unstable against one.", "The hull is built from a list of measured and predicted phases of these elements, in the same method. Most of those were relaxed by a learned potential and then loosely by DFT, which in a few left the potential's cell as it was.", "In our tests the cohesive energies of 22 transition metals missed by 0.4 eV per atom on average, and a compound carries its elements' errors in proportion.", "The states at the Fermi level are averaged over about 0.1 eV.", "The formation energy is relative to ferromagnetic fcc Co (lower in r²SCAN than its usual form) and hcp Zn.", "r²SCAN puts the magnetic metals Cr, Fe and Co too low in energy beside many of their compounds, so one that has been made can seem unstable, most of all where that element is among its competing phases. In our tests, the formation energies of CoSb, Co₂P, Zr₂Co, HfCo₂, FeGe, FeSi and Cr₃Si lay about 0.1 to 0.2 eV per atom above measured ones, but those of Pt's alloys with Cr or Fe (CrPt₃, FePt, FePt₃ and Fe₃Pt) lay about as far below.", "r²SCAN can give a metal moments that are too large, or that the real one lacks, and can choose the wrong order."], "structure": {"cell": {"a": 2.588, "c": 10.355}, "sites": [["Co", "4e", 0, 0, 0.3253], ["Zn", "2a", 0, 0, 0]], "relaxed_in": "r²SCAN", "before_relaxation": {"source": "a calculated one from the Alexandria database", "space_group": "I4/mmm", "cell": {"a": 2.632, "c": 10.128}, "sites": [["Co", "4e", 0, 0, 0.3243], ["Zn", "2a", 0, 0, 0]]}}, "values": {"formation_energy_eV_per_atom": 0.012, "energy_above_hull_meV_per_atom": 50, "cohesive_energy_eV_per_atom": 3.63, "band_gap_eV": 0.0, "states_at_fermi_level_per_eV_per_atom": 0.52, "unenhanced_sommerfeld_coefficient_mJ_per_K2_per_mol_of_atoms": 1.23, "density_g_per_cm3": 8.77, "volume_Å3_per_atom": 11.56, "magnetic_order": "ferromagnetic", "kind_of_order_is_decided_in_this_method": true, "net_moment_μB_per_formula_unit": 3.27, "dimensions_of_bonding": 3, "is_polar": false, "nearest_neighbours_Å": {"Co–Co": 2.4, "Co–Zn": 2.57}, "neighbours": {"Co": "8 Co (4 at 2.40 and 4 at 2.59 Å) and 4 Zn at 2.57 Å [cuboctahedron]", "Zn": "8 Co at 2.57 Å and 4 Zn at 2.59 Å [cuboctahedron]"}, "lowest_mixture_of_other_formulas": [{"formula": "Co2Zn3", "space_group": "P4_132", "share_of_atoms": 0.556, "formation_energy_eV_per_atom": -0.069, "structure_is_from": "our own calculations"}, {"formula": "Co", "share_of_atoms": 0.444}], "energy_above_that_mixture_meV_per_atom": 50}, "notes_on_the_results": {"notes": ["Learned potentials relaxed some other structures of this formula and put them higher, and DFT didn't calculate them, so one may still be lower. The nearest are in space groups P-3m1 and P6_3/mmc, and are estimated to lie about 25 and 70 meV per atom higher.", "The relaxed crystal is itself among the listed phases, one from Alexandria."]}, "run_times": {"relaxation_and_ground_state": ["The learned potential PET-OMat, first guess at the structure, which DFT may not use (3 atoms): 7 s on 4 vCPUs (AMD EPYC).", "r²SCAN single point, 8 runs: from 5 s (3 atoms, 243 k-points, spin-polarised) to 18 s (6 atoms, 800 k-points, spin-polarised, light settings) on 4 vCPUs (AMD EPYC), summing to 86 s.", "r²SCAN single point, 5 runs (spin-polarised): from 7 s (6 atoms, 800 k-points, light settings) to 11 s (6 atoms, 3,200 k-points) on 16 vCPUs (AMD EPYC), summing to 44 s.", "r²SCAN relaxation, 2 runs (spin-polarised): 12 s (6 atoms, 512 k-points, 4 steps) and 16 s (3 atoms, 1,125 k-points, 11 steps) on 4 vCPUs (AMD EPYC).", "r²SCAN relaxation, 4 runs (spin-polarised): from 11 s (6 atoms, 588 k-points, 7 steps) to 17 s (3 atoms, 6,400 k-points, 8 steps) on 16 vCPUs (AMD EPYC), summing to 56 s.", "r²SCAN single point with band energies (3 atoms, 6,400 k-points, bands at 544 k-points, spin-polarised): 11 s on 16 vCPUs (AMD EPYC).", "Together these used 38 vCPU-minutes."]}}